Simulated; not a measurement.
{"formula": "Cu6AuAl2", "space_group": "P-1", "property": "Mössbauer parameters", "of": {"nucleus": "197Au"}, "method": {"name": "r²SCAN", "program": "dft", "known_error": "Those of linear gold(I) were 11 to 38% too small, and those of square-planar gold(III) up to 1.9 mm/s off, most of all where the measured one is near zero."}, "notes": ["Spin–orbit coupling is left out, which can move the gradients at and beside Au. In our tests it moved some heavy elements' by next to nothing, and Bi's in Bi₂Se₃ by over half.", "Where the asymmetry is near 1, the signs and Vzz's axis say little.", "The line was fitted to shifts from −1.47 to +2.45 mm/s, so one outside that range may be further off."], "structure": {"cell": {"a": 4.461, "b": 4.574, "c": 5.962, "alpha": 83.03, "beta": 74.72, "gamma": 78.74}, "sites": [["Cu", "2i", 0.11, 0.2279, 0.5464], ["Cu", "2i", 0.2333, 0.4363, 0.1172], ["Cu", "2i", 0.3358, 0.66, 0.6608], ["Au", "1a", 0, 0, 0], ["Al", "2i", 0.4416, 0.8787, 0.2397]], "relaxed_in": "r²SCAN", "starting_structure": "a calculated one from the Alexandria database"}, "values": {"sites": {"Au": {"isomer_shift_mm_per_s": null, "quadrupole_splitting_mm_per_s": 0.97, "Vzz_1e21_V_per_m2": 8.08, "asymmetry": 0.89, "Vzz_axis": "at 42° to its shortest bond (to Al)"}}}, "ground_state": {"method": "r²SCAN", "program": "dft", "energy_above_hull_meV_per_atom": 28, "magnetic_order": "none"}, "notes_on_the_results": {"notes": ["The parameters are for atoms at rest. Velocities are for the γ ray of 77.3 keV. The splitting has the sign of eQVzz, for the ground level's tabulated quadrupole moment Q of +547 mb (Stone, IAEA, INDC(NDS)-0833, 2021).", "At Au the isomer shift comes out as +3.23 mm/s.", "By Löwdin's projections in the DFT code, Au's d orbitals hold 9.64 electrons, and dxy + dx²−y² − (dxz + dyz)/2 − dz² is +0.05, with z along the axis of Vzz. These counts move charge from anions to cations, so they compare only between sites with like neighbours, and to about 0.03 electron. A positive imbalance makes Vzz more positive, but uneven p orbitals, which aren't counted, often outweigh it.", "The isomer shift is against a source in Pt, from the density at the nucleus by a straight line that is fitted to the measured shifts of 12 sites. It misses those by nearly a fifth of their range, so the shift isn't given as a value."]}, "run_times": {"this_property": ["r²SCAN single point with electric field gradients (9 atoms, 3,564 k-points): 38 s on 16 vCPUs (AMD EPYC).", "r²SCAN single point with electric field gradients on a coarser k-mesh as a check (9 atoms, 1,680 k-points): 56 s on 16 vCPUs (Intel Xeon).", "r²SCAN single point (9 atoms, 792 k-points): 33 s on 16 vCPUs (AMD EPYC).", "Together these used 34 vCPU-minutes."]}}